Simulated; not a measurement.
{"formula": "KPaSb2", "space_group": "R-3m", "property": "relaxed structure and formation energy", "method": {"name": "r²SCAN+rVV10", "program": "dft", "known_error": "On compounds of Pa to Cm in our tests, with or without rVV10, it missed over 50 measured formation enthalpies by 0.07 to 0.08 eV per atom and 147 volumes by 2.2% on average. Its competing phases and elements may have used any of our builds. Put on one zero, their energies agreed within 0.13 meV per atom in nine of ten, but about one magnetic run in fifty ended in another state."}, "notes": ["A learned potential took the relaxation's first steps, and DFT finished it. No distortion of lower symmetry was looked for, except any that an order of spins or orbitals brings, so the crystal may be unstable against one.", "The values with spin–orbit coupling rest on a further run, with no atom moved. All the others leave it out. With Pa to Cm we haven't tested the coupling's effect on the formation energy against measurement, and it can differ much between functionals and between programs.", "The hull is built from a list of measured and predicted phases of these elements, in the same method. Most of those were relaxed by a learned potential and then loosely by DFT, which in a few left the potential's cell as it was.", "In our tests the cohesive energies of Th to Cm missed by up to 1 eV per atom.", "The formation energy is relative to bcc K, tetragonal Pa and rhombohedral Sb.", "Our list of phases has no other structure of this formula, so none was compared.", "Few compounds of Pa have been made, so a missing competing phase is likelier than usual.", "Protactinium has no stable isotope, so this crystal is radioactive.", "Without spin–orbit coupling, a narrow gap in r²SCAN+rVV10 of a compound of Sb, Te, Hg or Tl can be too wide as well as too narrow.", "With spin–orbit coupling a gap in r²SCAN+rVV10 is usually too narrow, so it needn't be nearer the real one than the gap without."], "structure": {"cell": {"a": 4.522, "c": 24.03}, "sites": [["K", "3a", 0, 0, 0], ["Pa", "3b", 0, 0, 0.5], ["Sb", "6c", 0, 0, 0.2329]], "relaxed_in": "r²SCAN+rVV10", "before_relaxation": {"source": "a calculated one from the Alexandria database", "space_group": "R-3m", "cell": {"a": 4.561, "c": 24.357}, "sites": [["K", "3a", 0, 0, 0], ["Pa", "3b", 0, 0, 0.5], ["Sb", "6c", 0, 0, 0.2316]]}}, "values": {"formation_energy_eV_per_atom": -0.6, "energy_above_hull_meV_per_atom": 15, "cohesive_energy_eV_per_atom": 3.94, "band_gap_eV": 0.96, "gap_is_direct": false, "least_direct_gap_eV": 1.04, "density_g_per_cm3": 6.01, "volume_Å3_per_atom": 35.46, "magnetic_order": "none", "formation_energy_with_spin_orbit_eV_per_atom": -0.629, "band_gap_with_spin_orbit_eV": 0.85, "least_direct_gap_with_spin_orbit_eV": 0.89, "dimensions_of_bonding": 3, "is_polar": false, "nearest_neighbours_Å": {"Pa–Sb": 3.06, "K–Sb": 3.56}, "neighbours": {"K": "6 Sb at 3.56 Å [octahedron, angles 79 to 101°]", "Pa": "6 Sb at 3.06 Å [octahedron, angles 85 to 95°]", "Sb": "3 Pa at 3.06 Å and 3 K at 3.56 Å"}, "lowest_mixture_of_other_formulas": [{"formula": "Pa3Sb4", "space_group": "I-43d", "share_of_atoms": 0.583, "formation_energy_eV_per_atom": -0.649, "structure_is_from": "the Materials Project"}, {"formula": "K5Sb4", "space_group": "C2/m", "share_of_atoms": 0.25, "formation_energy_eV_per_atom": -0.571, "structure_is_from": "the Materials Project"}, {"formula": "K2Sb", "space_group": "Pnma", "share_of_atoms": 0.167, "formation_energy_eV_per_atom": -0.56, "structure_is_by_analogy": true}], "energy_above_that_mixture_meV_per_atom": 15}, "notes_on_the_results": {"notes": ["No moments survive from a start with parallel spins.", "The band gap is indirect, from a point near k = (0.15, 0.15, 0) to a point near k = (0.17, 0, 1.5). The least direct gap lies at a point near k = (0.19, 0.18, 1.43). Here k is in the reciprocal axes of the conventional cell."]}, "run_times": {"relaxation_and_ground_state": ["The learned potential PET-MAD, first guess at the structure, which DFT may not use (4 atoms): 8 s on 4 vCPUs (AMD EPYC).", "r²SCAN+rVV10 single point, 3 runs (4 atoms): from 6 s (100 k-points) to 10 s (256 k-points) on 4 vCPUs (Intel Xeon), summing to 24 s.", "r²SCAN+rVV10 relaxation, 2 runs (4 atoms): 8 s (256 k-points, 2 steps) and 17 s (196 k-points, 6 steps) on 4 vCPUs (Intel Xeon).", "r²SCAN+rVV10 single point with band energies, 2 runs (4 atoms, 196 k-points): 13 s (bands at 41 k-points) and 14 s (bands at 100 k-points) on 4 vCPUs (Intel Xeon).", "r²SCAN+rVV10+SOC single point with band energies (4 atoms, 100 k-points, bands at 11 k-points): 12 s on 4 vCPUs (Intel Xeon).", "r²SCAN+rVV10+SOC single point with band energies (4 atoms, 100 k-points, with a search for the band edges over many further k-points): 9 s on 16 vCPUs (Intel Xeon).", "Together these used 8.8 vCPU-minutes."]}}